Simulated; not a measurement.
{"formula": "GdHIF", "space_group": "R-3m", "property": "band gap", "method": {"name": "HSE06, without phonons or spin–orbit coupling, but for the values that name the coupling", "program": "dft", "known_error": "In our tests on ten ionic halides to which it gave 4 to 6 eV, HSE06 was 1.1 to 2.6 eV narrower than the measured band gap."}, "notes": ["Whether the gap is direct is judged in the zone of the magnetic cell, which is 4 times as large as the crystal's primitive cell and folds its bands.", "That is with the moments along c, and is only an estimate, since a magnet's band edges may be other states in the two methods.", "The remaining notes are on the crystal's structure and ground state.", "r²SCAN+rVV10 can choose the wrong magnetic order, or give one to a crystal that really has none."], "caution": "The crystal's structure or ground state is in some doubt; see the notes after the results.", "structure": {"cell": {"a": 3.923, "c": 34.076}, "sites": [["Gd", "6c", 0, 0, 0.1165], ["H", "6c", 0, 0, 0.4509], ["I", "6c", 0, 0, 0.2815], ["F", "6c", 0, 0, 0.1854]], "relaxed_in": "r²SCAN+rVV10", "starting_structure": "a calculated one, made by putting other elements into a structure from the Materials Project or the Crystallography Open Database and relaxing it with the learned potential PET-OMat"}, "values": {"band_gap_eV": 4.37, "gap_type": "direct", "least_direct_gap_eV": 4.37, "band_gap_with_spin_orbit_eV": 3.91}, "ground_state": {"method": "r²SCAN+rVV10", "program": "dft", "energy_above_hull_meV_per_atom": 41, "band_gap_eV": 2.74, "band_gap_with_spin_orbit_eV": 2.28, "magnetic_order": "antiferromagnetic"}, "notes_on_the_results": {"notes": ["The gap with spin–orbit coupling is HSE06's, less the 0.46 eV that the coupling takes from the gap in r²SCAN+rVV10 on this structure.", "The remaining notes are on the crystal's structure and ground state.", "The ground state's band edges weren't searched for again with spin–orbit coupling, so its gap with that may be too wide."]}, "run_times": {"this_property": ["HSE06 single point with band energies (32 atoms, 12 k-points, bands at 7 k-points, spin-polarised): 4.0 min on 32 vCPUs (Intel Xeon)."]}}